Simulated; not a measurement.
{"material": "amorphous Hf₂Si₂O₅N₂", "defect": "interstitial B", "method": "These results are calculated by density functional theory, in the hybrid HSE06 unless a key names another functional. The film is modelled by 6 periodic cells, with no surface, which were chosen from 12 for a low energy, a wide gap and few dangling bonds. First the learned potential PET-MAD-S 1.6 quenched them from the melt at about 70 K/ps, with springs to keep hot anions from pairing. r²SCAN then aged each by keeping whichever of over 100 local disturbances lowered it, and r²SCAN+rVV10 relaxed it to zero stress. Plain r²SCAN then relaxed its atoms once more. Each site is a random hollow of a cell. The film only relaxes about the defect, and isn't melted or annealed with it, so an impurity that was there during growth may be bonded otherwise. The search can move the defect by a bond or more, and to another place at each charge. Our plane-wave PAW DFT code relaxed each charge at fixed volume and spin, first in r²SCAN (500 eV) from distorted starts and from the neighbouring charges' structures, and then in HSE06 (450 eV) from the best of those, at Γ. Spin–orbit coupling and zero-point motion are left out. Charged cells have Kumagai and Oba's correction, and vertical levels that of Gake et al., both in our own code, with the film's dielectric constants from perturbation theory in r²SCAN, at Γ in one to three of its cells.", "known_error": "In our tests, mostly on vacancies, H and main-group guests in oxides and nitrides, a site's thermodynamic level in HSE06 moved by 0.05 eV in VASP at the same structures (root mean square), by 0.2 in a cell four times as large, and by 0.2 with 60% more starts, which moved a mean of six sites by 0.1. Most hardly moved, and a few by 1 eV or more. Those starts moved HSE06's vertical levels by 0.4 eV, and formation energies in both HSE06 and r²SCAN by 0.2, apart from two sites in Si₃N₄. Where we compared them, HSE06's gaps of such cells lay from about 1.5 eV under measured ones (SiO₂ and AlN) to about 1 over (Nb₂O₅), so whether a level near an edge is in a real film's gap isn't settled.", "check_against_measurements": "We found no measured level of an identified defect in an amorphous nitride. In HSE06, eleven vertical levels in amorphous oxides were 0.9 eV from measured absorption, photoemission and detrapping energies (root mean square), which misses our bar of 0.6, though an absorption also has the attraction that these leave out. The error in a change was 1.2 eV, against 2.1 for predicting none. HSE06's thermodynamic levels in two silicate glasses failed against redox potentials in melts: under 80% of pairs were in order, and changes were worse than predicting none. A melt compensates each charge and these cells don't, and the errors follow the defect's charge, by about 1 eV for each unit.", "definitions": "A level is the Fermi level at which two relaxed charges are equal in energy, whatever barrier lies between them. A vertical level keeps the atoms of its first charge, and has no attraction between electron and hole. Each method's edges are its own highest filled and lowest empty levels of the same cell with nothing added. They can be tail states, and they and the film's own traps can lie on the miscoordinated atoms that a fast quench leaves. U is the level at which a charge gains an electron less that at which it loses one. It is given only at sites where every carrier is on or beside the defect, and the spin on the B changes in both steps with no bond between anions made or broken, so its mean needn't be the difference of the mean levels. A carrier counts as spread if under about half of it lies in a sphere of 15 atoms' volume. So small a cell can't hold a shallow, hydrogen-like state. A state with no unpaired electron is spin-restricted. Each method has its own state of each charge, which is the lowest that it found, except that one with a spread carrier has to be 0.7 eV lower to count, and one with a carrier trapped elsewhere 0.5 eV. Charges that weren't tried can be lower, as the film itself can trap further carriers. A bond is any contact within 0.45 Å of the covalent radii's sum that no third atom bridges at over 80°. Formation energies have the Fermi level at the method's own valence edge, and exchange atoms with α-rhombohedral B. They leave out what the glass itself gained, where undoing the defect shows a gain. If the B held all the change, its formal valence would be the charge. An atom's spin or share is that in its Voronoi cell.", "charges_tried": ["+3", "+2", "+1"], "site": "2 of 6", "place_angstrom": [4.21, 6.03, 8.98], "the_host_cells_atoms_by_number_of_bonds_in_r2scan": {"Hf": {"5": 5, "6": 8, "7": 7}, "N": {"3": 13, "4": 7}, "O": {"2": 19, "3": 27, "4": 4}, "Si": {"4": 20}}, "structure_before_relaxing_made_from_the_r2scan_host": {"lattice_angstrom": [[11.455, 0.449, -0.121], [0.453, 11.034, -0.232], [-0.119, -0.224, 11.105]], "positions_angstrom": {"Hf1": [3.42, 9.98, 8.93], "Hf2": [8.61, 2.33, 2.65], "Hf3": [7.91, 3.06, 6.14], "Hf4": [0.25, 1.92, 4.17], "Hf5": [-0.2, 7.0, 1.95], "Hf6": [10.84, 3.93, 0.81], "Hf7": [9.55, 0.52, 7.88], "Hf8": [0.76, 9.98, 2.59], "Hf9": [3.11, 8.39, 0.63], "Hf10": [9.37, 10.28, 3.95], "Hf11": [5.69, 11.09, 10.83], "Hf12": [2.98, 0.39, 5.94], "Hf13": [1.41, 6.32, 4.52], "Hf14": [5.5, 1.24, 3.21], "Hf15": [6.29, 0.53, 7.94], "Hf16": [3.27, 5.1, 10.76], "Hf17": [2.29, 0.94, 0.86], "Hf18": [9.76, 4.88, 4.41], "Hf19": [0.36, 7.86, 10.0], "Hf20": [6.05, 4.34, 3.21], "N21": [8.46, 10.96, 8.68], "N22": [3.08, 7.4, 5.21], "N23": [2.16, 9.98, 4.39], "N24": [2.19, 0.65, 9.81], "N25": [6.29, 5.25, 1.44], "N26": [8.78, 5.88, 8.66], "N27": [7.44, 10.06, -0.13], "N28": [10.71, 1.06, 9.57], "N29": [4.09, 0.1, 4.29], "N30": [2.78, 10.25, 1.85], "N31": [2.93, 9.82, 6.92], "N32": [2.13, 4.4, 4.07], "N33": [8.01, 3.86, 4.06], "N34": [10.63, 3.36, 5.56], "N35": [4.58, 7.02, 0.16], "N36": [9.26, 3.08, 7.87], "N37": [-0.98, 0.41, 3.71], "N38": [7.49, 3.8, 10.07], "N39": [7.73, 6.61, -0.03], "N40": [6.3, 3.1, 7.65], "O41": [0.54, 2.04, 8.01], "O42": [11.2, 4.92, 7.79], "O43": [0.82, 2.33, 11.0], "O44": [6.53, 8.11, 1.75], "O45": [3.91, 3.89, 6.26], "O46": [6.66, 2.59, 2.12], "O47": [4.42, 1.39, 6.95], "O48": [11.1, 9.52, 8.19], "O49": [9.49, 1.88, 0.83], "O50": [5.96, 2.63, 5.14], "O51": [1.79, 2.24, 2.57], "O52": [4.78, 4.09, 9.86], "O53": [4.21, 9.72, 10.9], "O54": [8.69, 5.34, 6.08], "O55": [2.98, 4.32, 1.33], "O56": [10.85, 6.48, 3.82], "O57": [11.58, 5.56, 1.39], "O58": [7.63, 0.85, 3.7], "O59": [8.05, 1.13, 6.52], "O60": [10.55, 3.53, 2.95], "O61": [0.82, 8.05, 5.99], "O62": [8.17, 8.98, 4.8], "O63": [8.71, 8.35, 9.28], "O64": [10.08, 4.25, 10.18], "O65": [1.64, 4.99, 6.46], "O66": [6.53, 10.06, 6.5], "O67": [4.14, 8.42, 3.0], "O68": [2.09, 8.86, 9.95], "O69": [10.26, 7.17, 10.86], "O70": [8.84, 4.33, 1.4], "O71": [5.84, 1.65, 9.82], "O72": [10.96, 9.1, 3.27], "O73": [1.96, 2.2, 5.59], "O74": [1.64, 7.04, 2.75], "O75": [5.02, 5.92, 3.86], "O76": [0.81, 6.73, 8.41], "O77": [0.7, 11.24, 0.86], "O78": [10.0, 7.54, 6.67], "O79": [10.16, 10.33, -0.39], "O80": [4.31, 3.11, 3.25], "O81": [2.22, 4.58, 9.08], "O82": [7.4, 7.52, 6.89], "O83": [6.23, 10.66, 1.88], "O84": [4.2, 1.37, 1.28], "O85": [5.68, 8.14, 5.05], "O86": [5.38, 10.52, 8.83], "O87": [10.32, 10.22, 5.98], "O88": [8.74, 9.53, 2.18], "O89": [1.95, 6.81, -0.15], "O90": [0.68, 8.61, 1.0], "Si91": [4.51, 7.39, 4.28], "Si92": [2.3, 8.82, 5.71], "Si93": [6.16, 6.86, 0.78], "Si94": [6.97, 8.68, 5.82], "Si95": [10.39, 0.79, 0.0], "Si96": [8.6, 9.83, 9.92], "Si97": [8.82, 6.91, 10.03], "Si98": [7.32, 9.5, 1.47], "Si99": [8.88, 4.2, 9.13], "Si100": [0.72, 1.46, 9.56], "Si101": [10.81, 3.46, 7.26], "Si102": [5.08, 2.83, 6.51], "Si103": [8.71, 6.62, 7.13], "Si104": [3.57, 9.97, 3.29], "Si105": [2.44, 3.81, 5.62], "Si106": [7.65, 4.93, 0.45], "Si107": [1.17, 5.21, 8.08], "Si108": [10.91, 8.87, 6.72], "Si109": [6.04, 3.24, 9.4], "Si110": [2.82, 3.57, 2.73], "B111": [4.21, 6.03, 8.98]}}, "gap_in_hse06_ev": 4.17, "gap_in_r2scan_ev": 3.25, "levels": [{"charges": "+3/+2", "above_valence_edge_in_hse06_ev": 3.13, "below_conduction_edge_in_hse06_ev": 1.04, "above_valence_edge_in_r2scan_ev": 2.29}, {"charges": "+2/+1", "above_valence_edge_in_hse06_ev": 2.52, "below_conduction_edge_in_hse06_ev": 1.65, "above_valence_edge_in_r2scan_ev": 1.97}, {"charges": "+3/+1", "above_valence_edge_in_hse06_ev": 2.83, "below_conduction_edge_in_hse06_ev": 1.35, "above_valence_edge_in_r2scan_ev": 2.13}], "vertical_levels": [{"from_charge": "+2", "to_charge": "+3", "above_valence_edge_in_hse06_ev": 0.19, "below_conduction_edge_in_hse06_ev": 3.98}, {"from_charge": "+2", "to_charge": "+1", "above_valence_edge_in_hse06_ev": 3.94, "below_conduction_edge_in_hse06_ev": 0.24}, {"from_charge": "+1", "to_charge": "+2", "above_valence_edge_in_hse06_ev": 1.0, "below_conduction_edge_in_hse06_ev": 3.17}], "u_by_charge_in_hse06_ev": {"+2": -0.61}, "states_in_hse06": [{"charge": "+3", "unpaired_electrons": 0, "lowest_of_the_charges_tried_at_fermi_levels": "below 2.83 eV", "formation_energy_in_r2scan_ev": -4.43, "correction_included_in_hse06_ev": 1.28, "bonds_of_the_added_B": "O at 1.38, N at 1.47, N at 1.54 Å", "unpaired_electrons_tried_in_either_method": [0], "starts": {"HSE06": 1, "r²SCAN": 12}, "largest_force_ev_per_angstrom": 0.025, "relaxed_positions_of_atoms_that_moved_over_0.15_angstrom": {"Hf2": [8.59, 2.23, 2.82], "Hf3": [7.83, 3.27, 6.24], "Hf5": [-0.03, 6.92, 1.86], "Hf6": [10.67, 3.75, 0.82], "Hf7": [9.48, 0.66, 7.86], "Hf11": [5.67, 10.94, 10.72], "Hf14": [5.47, 1.12, 3.04], "Hf16": [1.82, 4.56, 11.08], "Hf19": [0.21, 7.99, 9.96], "Hf20": [6.06, 4.26, 3.35], "N24": [2.06, 0.54, 9.9], "N25": [6.22, 5.2, 1.26], "N27": [7.44, 9.89, -0.27], "N28": [10.62, 1.21, 9.64], "N30": [2.78, 10.14, 1.73], "N35": [4.73, 6.76, 0.23], "N40": [6.19, 3.24, 7.85], "O43": [0.89, 2.54, 10.91], "O44": [6.67, 8.15, 1.86], "O45": [3.69, 3.94, 6.58], "O47": [4.57, 1.48, 6.74], "O50": [5.92, 3.32, 5.34], "O52": [4.85, 4.18, 10.31], "O53": [4.28, 9.45, 10.76], "O55": [3.11, 4.19, 1.44], "O56": [10.93, 6.39, 3.64], "O57": [11.8, 5.34, 1.16], "O59": [7.91, 1.3, 6.58], "O63": [9.0, 8.34, 9.26], "O68": [2.11, 8.67, 9.92], "O70": [8.86, 4.47, 1.51], "O80": [4.36, 2.98, 3.35], "O81": [1.99, 4.5, 9.09], "O83": [6.29, 10.61, 1.7], "O86": [5.25, 10.59, 8.73], "O88": [8.84, 9.66, 2.07], "O89": [1.77, 6.73, 0.02], "Si93": [6.33, 6.96, 0.86], "Si102": [5.02, 3.07, 6.67], "Si109": [6.03, 3.23, 9.58], "Si110": [2.87, 3.47, 2.86], "B111": [5.0, 5.13, 11.29]}}, {"charge": "+2", "unpaired_electrons": 1, "carriers": "on or beside the defect", "formation_energy_in_r2scan_ev": -2.14, "correction_included_in_hse06_ev": 0.61, "bonds_of_the_added_B": "O at 1.34, N at 1.41, Hf at 2.62 Å", "atoms_with_most_spin": [{"atom": "B111", "spin": 0.51}, {"atom": "Hf16", "spin": 0.19, "from_the_added_atom_angstrom": 2.6, "bonds": "O at 1.96, O at 1.98, O at 2.00, O at 2.13, O at 2.25, B at 2.62 Å"}], "other_minima": [{"uncorrected_energy_over_this_in_hse06_ev": 0.31, "unpaired_electrons": 1}], "unpaired_electrons_tried_in_either_method": [1], "starts": {"HSE06": 2, "r²SCAN": 18}, "largest_force_ev_per_angstrom": 0.024, "relaxed_positions_of_atoms_that_moved_over_0.15_angstrom": {"Hf5": [0.0, 6.9, 1.8], "Hf6": [10.73, 3.74, 0.8], "Hf16": [1.87, 4.57, 11.01], "Hf17": [2.34, 0.79, 0.88], "Hf19": [0.25, 7.96, 9.95], "N35": [4.69, 6.9, 0.04], "N40": [6.26, 3.25, 7.72], "O42": [11.09, 4.97, 7.69], "O43": [0.92, 2.53, 10.88], "O50": [5.98, 2.87, 5.22], "O51": [1.83, 2.08, 2.64], "O52": [4.91, 4.42, 9.92], "O55": [3.06, 4.11, 1.41], "O56": [10.95, 6.39, 3.62], "O57": [11.81, 5.35, 1.17], "O59": [7.95, 1.23, 6.6], "O68": [2.16, 8.65, 9.91], "O71": [5.72, 1.79, 9.85], "O72": [10.97, 9.0, 3.14], "O74": [1.78, 6.98, 2.68], "O81": [1.98, 4.43, 9.02], "O89": [1.67, 6.75, 0.02], "Si110": [2.85, 3.41, 2.82], "B111": [4.3, 5.43, 10.56]}}, {"charge": "+1", "unpaired_electrons": 0, "carriers": "on or beside the defect", "lowest_of_the_charges_tried_at_fermi_levels": "above 2.83 eV", "formation_energy_in_r2scan_ev": -0.17, "correction_included_in_hse06_ev": 0.17, "bonds_of_the_added_B": "O at 1.41, N at 1.47, Hf at 2.37 Å", "other_minima": [{"uncorrected_energy_over_this_in_hse06_ev": 0.14, "unpaired_electrons": 0}], "unpaired_electrons_tried_in_either_method": [0, 2], "starts": {"HSE06": 2, "r²SCAN": 25}, "largest_force_ev_per_angstrom": 0.018, "relaxed_positions_of_atoms_that_moved_over_0.15_angstrom": {"Hf5": [0.0, 6.9, 1.78], "Hf6": [10.78, 3.78, 0.79], "Hf9": [3.08, 8.24, 0.63], "Hf16": [1.96, 4.61, 10.94], "Hf17": [2.36, 0.75, 0.86], "Hf19": [0.26, 7.97, 9.96], "N30": [2.77, 10.06, 1.82], "N35": [4.72, 6.95, 0.06], "N40": [6.26, 3.26, 7.71], "O42": [11.06, 4.98, 7.63], "O43": [0.93, 2.47, 10.9], "O50": [5.98, 2.85, 5.21], "O51": [1.83, 2.01, 2.69], "O52": [5.02, 4.56, 9.92], "O55": [2.98, 4.02, 1.4], "O56": [10.95, 6.39, 3.64], "O57": [11.8, 5.38, 1.21], "O59": [7.95, 1.23, 6.6], "O68": [2.19, 8.63, 9.92], "O71": [5.7, 1.84, 9.84], "O74": [1.79, 7.01, 2.67], "O81": [1.93, 4.36, 8.96], "O89": [1.61, 6.77, 0.05], "Si107": [1.04, 5.23, 7.98], "Si109": [6.05, 3.41, 9.45], "Si110": [2.83, 3.36, 2.82], "B111": [4.15, 5.45, 10.6]}}]}